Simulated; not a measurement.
{"formula": "Ag(XeF2)2(PF6)", "space_group": "I4/mcm", "property": "electric field gradients and quadrupole couplings", "method": {"name": "r²SCAN+rVV10", "program": "dft", "known_error": "In our tests on 74 crystals, 83 quadrupole couplings of various elements lay typically 10% from the measured ones, and within 25% four times in five, though small ones can be far off."}, "notes": ["The gradients are for atoms at rest. Vzz is the tensor's principal value of largest size. A coupling is the size of eQVzz/h, for the isotope's tabulated quadrupole moment Q (Stone, IAEA, INDC(NDS)-0833, 2021). A site's number counts its element's sites in the structure's order.", "Spin–orbit coupling is left out, which can move the gradients at and beside Xe. In our tests it moved some heavy elements' by next to nothing, and Bi's in Bi₂Se₃ by over half.", "The remaining notes are on the crystal's structure and ground state.", "A measured crystal that otherwise matches it is reported with a distortion to a lower symmetry, which the calculated one lacks.", "r²SCAN+rVV10 puts Cu's and Ag's filled d levels too high, so such a compound's gap is typically 1 to 2 eV too narrow, and can close."], "values": {"sites": {"Ag": {"Vzz_1e21_V_per_m2": 1.98, "asymmetry": 0.02}, "P": {"Vzz_1e21_V_per_m2": -0.011, "asymmetry": 0.0}, "Xe": {"Vzz_1e21_V_per_m2": 236, "asymmetry": 0.0, "Vzz_axis": "towards a neighbouring F", "isotope": "131Xe", "quadrupole_coupling_size_MHz": 650, "highest_NQR_line_MHz": 325}, "F1": {"Vzz_1e21_V_per_m2": 18.9, "asymmetry": 0.0}, "F2": {"Vzz_1e21_V_per_m2": 19.4, "asymmetry": 0.01}, "F3": {"Vzz_1e21_V_per_m2": 25.3, "asymmetry": 0.02}}}, "structure": {"cell": {"a": 8.211, "c": 12.675}, "sites": [["Ag", "4d", 0, 0.5, 0], ["P", "4c", 0, 0, 0], ["Xe", "8e", 0.25, 0.25, 0.25], ["F", "8f", 0, 0, 0.1276], ["F", "16k", 0.0838, 0.1786, 0], ["F", "16l", 0.116, 0.616, 0.1464]], "relaxed_in": "r²SCAN+rVV10", "starting_structure": "a measured one from the Crystallography Open Database"}, "ground_state": {"method": "r²SCAN+rVV10", "program": "dft", "energy_above_hull_meV_per_atom": 0, "magnetic_order": "none"}, "notes_on_the_results": {"notes": ["Among the atoms of Xe, Vzz lies along 4 different directions.", "By Löwdin's projections, Xe's p orbital along the axis of Vzz holds 0.83 electrons, and the two across it 1.99 each on average. These counts move charge from anions to cations, so they compare only between sites with like neighbours, and to about 0.03 electron. In our tests such counts followed large changes of a gradient, but not always those of about 10%.", "The remaining notes are on the crystal's structure and ground state.", "Its volume ends 6% smaller than in the measured structure from which it began. The calculation leaves out thermal and zero-point expansion.", "The crystal's relaxation began in space group I-4c2 with 28 atoms in the primitive cell, and ended within 0.03 Å of the higher symmetry of space group I4/mcm."]}, "run_times": {"this_property": ["r²SCAN+rVV10 single point with electric field gradients (28 atoms, 5×5×5 k-mesh): 23 s on 16 vCPUs (AMD EPYC).", "r²SCAN+rVV10 single point (28 atoms, 5×5×5 k-mesh): 31 s on 16 vCPUs (AMD EPYC).", "Together these used 14 vCPU-minutes."]}}